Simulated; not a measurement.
{"formula": "Sc6Rh2Al", "space_group": "Immm", "property": "orbital make-up of the electronic states", "method": {"name": "r²SCAN, with Löwdin's projections of the states", "program": "our DFT code", "known_error": "In our tests on 61 crystals, our DFT code and VASP agreed within 0.05 eV on a centre and 1 point on a share nine times in ten, but another choice of orbitals often changes a share by 10 to 60% of itself, and typically moves a centre by 0.1 eV, or by 0.3 for an early metal's d and 0.7 for a metal's p."}, "notes": ["Our DFT code projects the states on free atoms' orbitals, made orthogonal by Löwdin's method, and our own script averages over energy, so counts and shares are approximate.", "A shell's centre is the mean energy of the middle 80% of its filled states, over all its element's atoms, and its marks are the means around their 10% and 90% points. Its count includes its share of the bonds, so a formally empty shell has one too.", "Energies are from the Fermi level, and states are counted down to −12 eV, or −17 for Sc 3d and Al 3p. A shell may have gaps between its marks, so its centre is a mean and needn't be a level. Weight in a distant band can pull a mark far out, and the centre too.", "Densities of states are of both spins, and are converged to about 5%, except beside narrow peaks and in dips. Those at the Fermi level are averaged over about 0.1 eV, so beside a steep edge they take in its tail.", "The rest of the states lies in shells that aren't named, such as most elements' outer s, or in no orbital, as between the atoms. Most metals' empty p shells aren't projected on, so their neighbours' counts and shares take in part of that weight.", "The d shell of Sc is wide enough to take in part of the neighbours' states, so its weight in the filled states and at the Fermi level can be too high."], "values": {"filled_shells": {"Sc 3d": {"electrons_per_atom": 1.8, "centre_eV": -1.59, "lower_mark_eV": -3.6, "upper_mark_eV": -0.2}, "Rh 4d": {"electrons_per_atom": 8.5, "centre_eV": -2.99, "lower_mark_eV": -3.9, "upper_mark_eV": -1.8}, "Al 3p": {"electrons_per_atom": 2.8, "centre_eV": -1.94, "lower_mark_eV": -3.9, "upper_mark_eV": -0.6}}, "states_at_the_fermi_level_per_eV_per_atom": 0.95, "mean_states_per_eV_per_atom_in_ranges_from_the_fermi_level": {"−1.5 to 0 eV": 0.73, "−0.3 to 0 eV": 0.84, "0 to 0.3 eV": 0.81, "0 to 1.5 eV": 1.19}, "shares_at_the_fermi_level_percent": {"Sc 3d": 74, "Al 3p": 4, "Rh 4d": 4, "the rest": 18}, "states_at_the_fermi_level_per_eV_per_atom_of_its_element": {"Sc 3d": 1.05, "Rh 4d": 0.17, "Al 3p": 0.36}}, "structure": {"cell": {"a": 8.812, "b": 8.776, "c": 9.623}, "sites": [["Sc", "8l", 0, 0.2004, 0.1719], ["Sc", "8m", 0.3008, 0, 0.2394], ["Sc", "8n", 0.3175, 0.2848, 0], ["Rh", "4e", 0.1694, 0, 0], ["Rh", "4i", 0, 0, 0.3624], ["Al", "2b", 0, 0.5, 0.5], ["Al", "2d", 0.5, 0, 0.5]], "relaxed_in": "r²SCAN", "starting_structure": "a calculated one from the Alexandria database"}, "ground_state": {"method": "r²SCAN", "program": "our DFT code", "energy_above_hull_meV_per_atom": 18, "magnetic_order": "none"}, "notes_on_the_results": {"notes": ["Within 1.5 eV of the Fermi level the density of states, per eV and atom and averaged over about 0.1 eV, is highest (1.88) at +1.05 eV. Within 1.5 eV of the Fermi level it is lowest (0.42) at −1.25 eV."]}, "run_times": {"this_property": ["Our DFT code, r²SCAN single point with density of states (18 atoms, 6×6×6 k-mesh, 11×11×11 k-mesh for the density of states): 63 s on 16 vCPUs (AMD EPYC)."]}}